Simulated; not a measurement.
{"formula": "CaCO3", "space_group": "R-3c", "property": "Seebeck coefficient against doping and temperature", "of": {"carriers": "electrons"}, "method": {"name": "Boltzmann equation at a constant relaxation time, on r²SCAN's bands with spin–orbit coupling", "program": "The DFT code and BoltzTraP2 26.3.1"}, "notes": ["BoltzTraP2 interpolated the bands from 165 k-points that symmetry leaves distinct, and misses further points near the edges by about 1 meV.", "Each mass is that of one parabolic band with as many electrons and the same conductivity or Seebeck coefficient.", "The values without an axis are for grains of all orientations side by side.", "While one sign of carrier conducts, the coefficient depends on how the relaxation time changes with energy, and not on its length. The second set of values has scattering in proportion to the density of states, which in doped crystals missed measurements by more, nearly always falling short, and sometimes had the wrong sign.", "Doping only moves the Fermi level in the static crystal's bands, which is crude at 10²¹ per cm³. Phonon drag and polarons are left out, and whether the crystal can be so doped or so heated isn't calculated.", "The remaining notes are on the crystal's structure and ground state.", "The gap in r²SCAN is typically 20 to 30% too narrow, by our tests."], "caution": "Some of these results are doubtful; see the notes after them.", "values": {"net_doping_per_cm3": [1e+18, 1e+19, 1e+20, 1e+21], "seebeck_coefficient_microvolt_per_K": {"300 K": [-674, -477, -288, -145], "600 K": [-794, -596, -399, -212], "900 K": [-836, -637, -439, -243]}, "seebeck_coefficient_with_scattering_by_density_of_states_microvolt_per_K": {"300 K": [-581, -383, -192, -54], "600 K": [-704, -506, -310, -142], "900 K": [-778, -580, -384, -200]}, "seebeck_coefficient_by_axis_microvolt_per_K": {"a": {"300 K": [-673, -475, -286, -144], "600 K": [-795, -597, -400, -214], "900 K": [-838, -640, -442, -247]}, "c": {"300 K": [-678, -480, -291, -145], "600 K": [-791, -593, -396, -207], "900 K": [-830, -632, -433, -237]}}, "conductivity_over_relaxation_time_1e18_per_ohm_m_s": {"300 K": [0.013, 0.13, 1.3, 12], "600 K": [0.011, 0.11, 1.1, 10], "900 K": [0.0094, 0.094, 0.93, 8.9]}, "conductivity_over_relaxation_time_by_axis_1e18_per_ohm_m_s": {"a": {"300 K": [0.013, 0.13, 1.3, 11], "600 K": [0.011, 0.11, 1.1, 9.9], "900 K": [0.0091, 0.091, 0.91, 8.8]}, "c": {"300 K": [0.014, 0.14, 1.4, 13], "600 K": [0.012, 0.12, 1.2, 11], "900 K": [0.0098, 0.098, 0.97, 9.3]}}, "fermi_level_above_the_conduction_band_bottom_eV": {"300 K": [-0.13, -0.07, -0.01, 0.08], "600 K": [-0.34, -0.22, -0.1, 0.04], "900 K": [-0.57, -0.39, -0.21, -0.02]}, "conductivity_mass_in_electron_masses": {"300 K": [2.1, 2.1, 2.1, 2.4], "600 K": [2.6, 2.6, 2.6, 2.7], "900 K": [3.0, 3.0, 3.0, 3.2]}, "seebeck_mass_in_electron_masses": {"300 K": [4.1, 4.1, 4.3, 5.8], "600 K": [5.1, 5.1, 5.2, 5.3], "900 K": [4.7, 4.7, 4.7, 4.6]}, "highest_power_factor_over_relaxation_time_1e10_W_per_m_K2_s": {"300 K": 25, "600 K": 46, "900 K": 53}, "doping_at_that_power_factor_per_cm3": {"300 K": 1e+21, "600 K": 1e+21, "900 K": 1e+21}, "seebeck_coefficient_at_that_power_factor_microvolt_per_K": {"300 K": -145, "600 K": -212, "900 K": -243}, "gap_of_these_bands_eV": 5.8}, "structure": {"cell": {"a": 5.004, "c": 16.967}, "sites": [["Ca", "6b", 0, 0, 0], ["C", "6a", 0, 0, 0.25], ["O", "18e", 0.2571, 0, 0.25]], "relaxed_in": "r²SCAN", "starting_structure": "a measured one from the Crystallography Open Database"}, "ground_state": {"method": "r²SCAN", "program": "dft", "energy_above_hull_meV_per_atom": 0, "magnetic_order": "none"}, "notes_on_the_results": {"notes": ["The bands have a gap of 5.80 eV, against a gap of 5.80 eV without spin–orbit coupling.", "Within 0.3 eV of their bottom, the conduction bands have minima at a point near k = (0, 0, 1.07) (2 valleys). Here k is in the reciprocal axes of the conventional cell. Valleys with a barrier of under 15 meV between them count as one.", "The highest power factor is sought among the dopings of 10¹⁷ to 10²¹ per cm³ that give the coefficient the carriers' own sign, and leave the Fermi level within 0.5 eV of the gap. At 300, 600 and 900 K it is still rising at one of those limits."], "on_the_method": {"known_error": "In our only tests with gaps over 1 eV in r²SCAN, on three oxides and TiCoSb, whose gaps reach 2.2 eV, it fell short of all 14 measured coefficients, typically by a third."}}, "run_times": {"this_property": ["r²SCAN+SOC single point with band energies, 2 runs (10 atoms, 108 k-points): 8 s (bands at 40 k-points) and 17 s (bands at 155 k-points) on 16 vCPUs (AMD EPYC).", "r²SCAN+SOC single point with band energies (10 atoms, 108 k-points, bands at 10 k-points): 9 s on 4 vCPUs (AMD EPYC).", "BoltzTraP2, band interpolation and Boltzmann transport (10 atoms, 7 bands, 165 irreducible k-points): 6 s on 4 vCPUs (AMD EPYC).", "BoltzTraP2, band interpolation and search for valleys (10 atoms, 7 bands, 165 irreducible k-points): 3 s on 4 vCPUs (AMD EPYC).", "Together these used 7.9 vCPU-minutes."]}}